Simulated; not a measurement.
{"formula": "Sc5Ru4Pd", "space_group": "P4/mmm", "property": "Mössbauer parameters", "of": {"nucleus": "99Ru"}, "method": {"name": "r²SCAN", "program": "dft", "known_error": "In our tests its isomer shifts missed 11 measured ones by 0.06 mm/s on average, of a range of 1.9."}, "notes": ["The parameters are for atoms at rest. Velocities are for the γ ray of 89.4 keV. The coupling is eQVzz, for the excited level's tabulated quadrupole moment Q of +231 mb (Stone, IAEA, INDC(NDS)-0833, 2021). A site's number counts its element's sites in the structure's order.", "The isomer shift is against Ru metal, from the density at the nucleus by a straight line that is fitted to the measured shifts of 11 sites. Four of those are complex ions, which we calculated in salts of our own choice. We haven't compared this nucleus's calculated couplings with measured ones."], "structure": {"cell": {"a": 3.219, "c": 15.976}, "sites": [["Sc", "1a", 0, 0, 0], ["Sc", "2g", 0, 0, 0.1976], ["Sc", "2g", 0, 0, 0.3928], ["Ru", "2h", 0.5, 0.5, 0.0999], ["Ru", "2h", 0.5, 0.5, 0.3009], ["Pd", "1d", 0.5, 0.5, 0.5]], "relaxed_in": "r²SCAN", "starting_structure": "a calculated one from the Alexandria database"}, "values": {"sites": {"Ru1": {"isomer_shift_mm_per_s": -0.13, "quadrupole_coupling_mm_per_s": -0.05, "Vzz_1e21_V_per_m2": -0.69, "asymmetry": 0, "Vzz_axis": "along c"}, "Ru2": {"isomer_shift_mm_per_s": -0.1, "quadrupole_coupling_mm_per_s": 0.2, "Vzz_1e21_V_per_m2": 2.54, "asymmetry": 0, "Vzz_axis": "along c"}}, "mean_isomer_shift_mm_per_s": -0.12}, "ground_state": {"method": "r²SCAN", "program": "dft", "energy_above_hull_meV_per_atom": 4, "magnetic_order": "none"}, "notes_on_the_results": {"notes": ["At Ru1, a coarser mesh of k-points changes the quadrupole coupling by 0.01 mm/s.", "By Löwdin's projections, Ru1's d orbitals hold 7.63 electrons, and dxy + dx²−y² − (dxz + dyz)/2 − dz² is −0.01, with z along the axis of Vzz; Ru2's d orbitals hold 7.61 electrons, and dxy + dx²−y² − (dxz + dyz)/2 − dz² is −0.02, with z along the axis of Vzz. These counts move charge from anions to cations, so they compare only between sites with like neighbours, and to about 0.03 electron. A positive imbalance makes Vzz more positive, but uneven p orbitals, which aren't counted, often outweigh it."]}, "run_times": {"this_property": ["r²SCAN single point with electric field gradients, 2 runs (10 atoms): 10 s (1,176 k-points) and 16 s (2,400 k-points) on 16 vCPUs (AMD EPYC).", "r²SCAN single point (10 atoms, 512 k-points): 24 s on 4 vCPUs (AMD EPYC).", "Together these used 8.5 vCPU-minutes."]}}